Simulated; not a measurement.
{"material": "Si/Si₀.₁₈₇₅Ge₀.₈₁₂₅ on Si(110)", "family": "junctions of silicon, germanium and tin", "design": {"substrate": "Si", "face": "110", "first": "Si", "second": "Si0.1875Ge0.8125"}, "junction": "Si/Si₀.₁₈₇₅Ge₀.₈₁₂₅ on Si(110)", "substrate": "Si", "face": "110", "method": "VASP. Each layer is strained to the substrate's lattice and relaxed in r²SCAN+rVV10. Its band edges are HSE06's, plus the shift that spin–orbit coupling gives the valence edge in r²SCAN. A superlattice of the two, relaxed in r²SCAN, lines them up. An alloy's conduction edge is the centre of its lowest unfolded valley. Its valence edge comes from the centre of its cell's three top levels, split again by the standard three-band formula, with its parents' calculated splitting under this strain and the cell's own strength of spin–orbit coupling.", "check_against_measurements": {"summary": "Against 19 measured junctions on (001), the barrier for holes missed by 0.10 eV on average, which passed narrowly. Most were measured by only one laboratory each, 17 have pure silicon as one side, and only three differ in tin, by up to 10%. The four barriers for electrons all join silicon to alloys with at most 35% germanium, so those in germanium-rich or tin alloys are unchecked, as are junctions of germanium with its tin alloys, the (110) face and the gaps.", "properties": {"barrier for holes": {"bar": "met", "least_change_taken_as_resolved": "0.2 eV"}, "barrier for electrons": {"bar": "missed, with only four measured junctions against the six needed, though those were 0.05 eV off on average", "least_change_taken_as_resolved": "0.2 eV"}}}, "limits": "The atoms are at rest and the interfaces abrupt. Each layer is taken as coherent and uniform, whether or not it could be grown so. This method's gaps are mostly too small, by up to about 0.3 eV in cubic III–V compounds, 0.5 in cubic II–VI ones and 0.9 in ZnO, so it can close a narrow gap that is really open. Against the centre of the top levels in cells of 256 atoms, in r²SCAN without spin–orbit coupling, an alloy's valence edge was mostly within 0.04 eV, but up to 0.12 too low in alloys of very unlike anions, whose highest, partly localised level lay up to 0.18 above it. The small cell also mixes the valleys, so the conduction edge can lie 0.3 eV above the cell's lowest level, and is then uncertain by about 0.1.", "definition": "A barrier is the step in energy that a carrier meets in passing from the first layer into the second, as the mean of the superlattice's two interfaces. For electrons it is the second layer's conduction edge less the first's, and for holes the first layer's valence edge less the second's.", "barriers_eV": {"HSE06": {"electrons": 0.135, "holes": -0.832}, "HSE06 with spin–orbit coupling": {"electrons": 0.135, "holes": -0.876}}, "alignment_as_calculated": "of type II, with electrons in the first layer and holes in the second, whose edges lie 0.25 eV apart, though its smaller barrier is near enough to zero for the method's error to change the type", "first_layer": {"material": "Si", "cell": "four atoms", "unstrained_a_by_Vegards_law_A": 5.432, "mean_strain_in_plane_percent": 0.0, "strain_along_growth_axis_percent": -0.0, "mean_tensile_stress_in_plane_GPa": 0.0, "mean_bond_lengths_A": {"Si–Si": 2.352}, "band_gap_eV": {"HSE06": 1.138, "HSE06 with spin–orbit coupling": 1.123}, "HSE06_valleys_above_conduction_edge_eV": {"Δ": [-0.0, -0.0, 0.0], "X": [0.15, 0.15, 0.15], "L": [1.1, 1.1, 1.1, 1.1], "Γ": [2.18]}, "r2SCAN_splitting_of_top_two_valence_bands_eV": 0.0, "structure_before_relaxing": {"cell_A": [[3.841, 0.0, 0.0], [0.0, 5.432, 0.0], [0.0, 0.0, 3.841]], "symbols": ["Si", "Si", "Si", "Si"], "positions_A": [[0.0, 0.0, 0.96], [0.0, 1.358, 2.881], [1.92, 2.716, 2.881], [1.92, 4.074, 0.96]]}, "structure_after_relaxing": {"cell_A": [[3.841, 0.0, 0.0], [0.0, 5.432, 0.0], [0.0, 0.0, 3.841]], "symbols": ["Si", "Si", "Si", "Si"], "positions_A": [[0.0, 0.0, 0.96], [0.0, 1.358, 2.881], [1.92, 2.716, 2.881], [1.92, 4.074, 0.96]]}}, "second_layer": {"material": "Si0.1875Ge0.8125", "cell": "one special quasirandom structure of 32 atoms", "unstrained_a_by_Vegards_law_A": 5.609, "mean_strain_in_plane_percent": -3.16, "strain_along_growth_axis_percent": 1.53, "mean_tensile_stress_in_plane_GPa": -6.2, "mean_bond_lengths_A": {"Ge–Ge": 2.405, "Si–Ge": 2.367, "Si–Si": 2.329}, "band_gap_eV": {"HSE06": 0.442, "HSE06 with spin–orbit coupling": 0.381}, "HSE06_valleys_above_conduction_edge_eV": {"X": [0.55, 0.54, 0.0], "Δ": [0.43, 0.43, 0.02], "L": [0.89, 0.89, 0.29, 0.28], "Γ": [1.17]}, "splitting_of_top_two_valence_bands_from_its_parents_under_this_strain_eV": 0.14, "small_cells_own_highest_level_above_the_valence_edge_eV": 0.004, "structure_before_relaxing": {"cell_A": [[7.682, 0.0, 0.0], [0.0, 10.864, 0.0], [0.0, 0.0, 8.086]], "symbols": ["Ge", "Ge", "Si", "Ge", "Ge", "Si", "Ge", "Ge", "Si", "Ge", "Ge", "Ge", "Ge", "Ge", "Ge", "Ge", "Ge", "Ge", "Ge", "Ge", "Ge", "Ge", "Si", "Ge", "Si", "Ge", "Ge", "Ge", "Ge", "Si", "Ge", "Ge"], "positions_A": [[0.0, 0.0, 1.011], [0.0, 1.358, 3.032], [1.92, 2.716, 3.032], [1.92, 4.074, 1.011], [0.0, 0.0, 5.054], [0.0, 1.358, 7.076], [1.92, 2.716, 7.076], [1.92, 4.074, 5.054], [0.0, 5.432, 1.011], [0.0, 6.79, 3.032], [1.92, 8.148, 3.032], [1.92, 9.506, 1.011], [0.0, 5.432, 5.054], [0.0, 6.79, 7.076], [1.92, 8.148, 7.076], [1.92, 9.506, 5.054], [3.841, 0.0, 1.011], [3.841, 1.358, 3.032], [5.762, 2.716, 3.032], [5.762, 4.074, 1.011], [3.841, 0.0, 5.054], [3.841, 1.358, 7.076], [5.762, 2.716, 7.076], [5.762, 4.074, 5.054], [3.841, 5.432, 1.011], [3.841, 6.79, 3.032], [5.762, 8.148, 3.032], [5.762, 9.506, 1.011], [3.841, 5.432, 5.054], [3.841, 6.79, 7.076], [5.762, 8.148, 7.076], [5.762, 9.506, 5.054]]}, "structure_after_relaxing": {"cell_A": [[7.682, 0.0, 0.0], [0.0, 10.864, 0.0], [0.0, 0.0, 8.054]], "symbols": ["Ge", "Ge", "Si", "Ge", "Ge", "Si", "Ge", "Ge", "Si", "Ge", "Ge", "Ge", "Ge", "Ge", "Ge", "Ge", "Ge", "Ge", "Ge", "Ge", "Ge", "Ge", "Si", "Ge", "Si", "Ge", "Ge", "Ge", "Ge", "Si", "Ge", "Ge"], "positions_A": [[-0.001, 0.052, 0.975], [0.023, 1.367, 3.017], [1.924, 2.748, 3.013], [1.923, 4.075, 1.028], [-0.001, 0.048, 5.065], [-0.022, 1.37, 7.05], [1.895, 2.731, 7.054], [1.923, 4.033, 5.011], [0.001, 5.432, 1.006], [-0.005, 6.742, 2.99], [1.917, 8.16, 3.012], [1.918, 9.494, 0.996], [0.001, 5.441, 5.033], [0.006, 6.74, 7.076], [1.946, 8.134, 7.056], [1.918, 9.48, 5.045], [3.841, 0.033, 1.006], [3.817, 1.367, 3.017], [5.758, 2.757, 3.012], [5.761, 4.075, 0.97], [3.841, 0.029, 5.034], [3.864, 1.368, 7.049], [5.785, 2.724, 7.053], [5.761, 4.034, 5.068], [3.841, 5.45, 0.979], [3.846, 6.744, 2.992], [5.765, 8.164, 3.013], [5.763, 9.494, 1.001], [3.841, 5.458, 5.064], [3.836, 6.744, 7.075], [5.737, 8.129, 7.056], [5.763, 9.48, 5.041]]}}, "superlattice_before_relaxing": {"cell_A": [[7.682, 0.0, 0.0], [0.0, 10.864, 0.0], [0.0, 0.0, 31.471]], "symbols": ["Si", "Si", "Si", "Si", "Si", "Si", "Si", "Si", "Si", "Si", "Si", "Si", "Si", "Si", "Si", "Si", "Si", "Si", "Si", "Si", "Si", "Si", "Si", "Si", "Si", "Si", "Si", "Si", "Si", "Si", "Si", "Si", "Si", "Si", "Si", "Si", "Si", "Si", "Si", "Si", "Si", "Si", "Si", "Si", "Si", "Si", "Si", "Si", "Si", "Si", "Si", "Si", "Si", "Si", "Si", "Si", "Si", "Si", "Si", "Si", "Si", "Si", "Si", "Si", "Ge", "Ge", "Si", "Ge", "Ge", "Si", "Ge", "Ge", "Si", "Ge", "Ge", "Ge", "Ge", "Ge", "Ge", "Ge", "Ge", "Ge", "Ge", "Ge", "Ge", "Ge", "Si", "Ge", "Si", "Ge", "Ge", "Ge", "Ge", "Si", "Ge", "Ge", "Ge", "Ge", "Si", "Ge", "Ge", "Si", "Ge", "Ge", "Si", "Ge", "Ge", "Ge", "Ge", "Ge", "Ge", "Ge", "Ge", "Ge", "Ge", "Ge", "Ge", "Ge", "Si", "Ge", "Si", "Ge", "Ge", "Ge", "Ge", "Si", "Ge", "Ge"], "positions_A": [[0.0, 0.0, 0.96], [0.0, 1.358, 2.881], [1.92, 2.716, 2.881], [1.92, 4.074, 0.96], [0.0, 0.0, 4.801], [0.0, 1.358, 6.722], [1.92, 2.716, 6.722], [1.92, 4.074, 4.801], [0.0, 0.0, 8.642], [0.0, 1.358, 10.563], [1.92, 2.716, 10.563], [1.92, 4.074, 8.642], [0.0, 0.0, 12.483], [0.0, 1.358, 14.404], [1.92, 2.716, 14.404], [1.92, 4.074, 12.483], [0.0, 5.432, 0.96], [0.0, 6.79, 2.881], [1.92, 8.148, 2.881], [1.92, 9.506, 0.96], [0.0, 5.432, 4.801], [0.0, 6.79, 6.722], [1.92, 8.148, 6.722], [1.92, 9.506, 4.801], [0.0, 5.432, 8.642], [0.0, 6.79, 10.563], [1.92, 8.148, 10.563], [1.92, 9.506, 8.642], [0.0, 5.432, 12.483], [0.0, 6.79, 14.404], [1.92, 8.148, 14.404], [1.92, 9.506, 12.483], [3.841, 0.0, 0.96], [3.841, 1.358, 2.881], [5.762, 2.716, 2.881], [5.762, 4.074, 0.96], [3.841, 0.0, 4.801], [3.841, 1.358, 6.722], [5.762, 2.716, 6.722], [5.762, 4.074, 4.801], [3.841, 0.0, 8.642], [3.841, 1.358, 10.563], [5.762, 2.716, 10.563], [5.762, 4.074, 8.642], [3.841, 0.0, 12.483], [3.841, 1.358, 14.404], [5.762, 2.716, 14.404], [5.762, 4.074, 12.483], [3.841, 5.432, 0.96], [3.841, 6.79, 2.881], [5.762, 8.148, 2.881], [5.762, 9.506, 0.96], [3.841, 5.432, 4.801], [3.841, 6.79, 6.722], [5.762, 8.148, 6.722], [5.762, 9.506, 4.801], [3.841, 5.432, 8.642], [3.841, 6.79, 10.563], [5.762, 8.148, 10.563], [5.762, 9.506, 8.642], [3.841, 5.432, 12.483], [3.841, 6.79, 14.404], [5.762, 8.148, 14.404], [5.762, 9.506, 12.483], [7.681, 0.052, 16.339], [0.023, 1.367, 18.381], [1.924, 2.748, 18.377], [1.923, 4.075, 16.392], [7.681, 0.048, 20.429], [7.66, 1.37, 22.414], [1.895, 2.731, 22.418], [1.923, 4.033, 20.375], [0.001, 5.432, 16.37], [7.677, 6.742, 18.354], [1.917, 8.16, 18.376], [1.918, 9.494, 16.36], [0.001, 5.441, 20.397], [0.006, 6.74, 22.44], [1.946, 8.134, 22.42], [1.918, 9.48, 20.409], [3.841, 0.033, 16.37], [3.817, 1.367, 18.381], [5.758, 2.757, 18.376], [5.761, 4.075, 16.334], [3.841, 0.029, 20.398], [3.864, 1.368, 22.413], [5.785, 2.724, 22.417], [5.761, 4.034, 20.432], [3.841, 5.45, 16.343], [3.846, 6.744, 18.356], [5.765, 8.164, 18.377], [5.763, 9.494, 16.365], [3.841, 5.458, 20.428], [3.836, 6.744, 22.439], [5.737, 8.129, 22.42], [5.763, 9.48, 20.405], [7.681, 0.052, 24.393], [0.023, 1.367, 26.435], [1.924, 2.748, 26.43], [1.923, 4.075, 24.446], [7.681, 0.048, 28.483], [7.66, 1.37, 30.467], [1.895, 2.731, 30.472], [1.923, 4.033, 28.429], [0.001, 5.432, 24.424], [7.677, 6.742, 26.408], [1.917, 8.16, 26.43], [1.918, 9.494, 24.414], [0.001, 5.441, 28.45], [0.006, 6.74, 30.493], [1.946, 8.134, 30.473], [1.918, 9.48, 28.462], [3.841, 0.033, 24.423], [3.817, 1.367, 26.435], [5.758, 2.757, 26.43], [5.761, 4.075, 24.387], [3.841, 0.029, 28.452], [3.864, 1.368, 30.467], [5.785, 2.724, 30.471], [5.761, 4.034, 28.486], [3.841, 5.45, 24.397], [3.846, 6.744, 26.41], [5.765, 8.164, 26.431], [5.763, 9.494, 24.419], [3.841, 5.458, 28.482], [3.836, 6.744, 30.493], [5.737, 8.129, 30.474], [5.763, 9.48, 28.458]]}, "superlattice_after_relaxing": {"cell_A": [[7.682, 0.0, 0.0], [0.0, 10.864, 0.0], [0.0, 0.0, 31.471]], "symbols": ["Si", "Si", "Si", "Si", "Si", "Si", "Si", "Si", "Si", "Si", "Si", "Si", "Si", "Si", "Si", "Si", "Si", "Si", "Si", "Si", "Si", "Si", "Si", "Si", "Si", "Si", "Si", "Si", "Si", "Si", "Si", "Si", "Si", "Si", "Si", "Si", "Si", "Si", "Si", "Si", "Si", "Si", "Si", "Si", "Si", "Si", "Si", "Si", "Si", "Si", "Si", "Si", "Si", "Si", "Si", "Si", "Si", "Si", "Si", "Si", "Si", "Si", "Si", "Si", "Ge", "Ge", "Si", "Ge", "Ge", "Si", "Ge", "Ge", "Si", "Ge", "Ge", "Ge", "Ge", "Ge", "Ge", "Ge", "Ge", "Ge", "Ge", "Ge", "Ge", "Ge", "Si", "Ge", "Si", "Ge", "Ge", "Ge", "Ge", "Si", "Ge", "Ge", "Ge", "Ge", "Si", "Ge", "Ge", "Si", "Ge", "Ge", "Si", "Ge", "Ge", "Ge", "Ge", "Ge", "Ge", "Ge", "Ge", "Ge", "Ge", "Ge", "Ge", "Ge", "Si", "Ge", "Si", "Ge", "Ge", "Ge", "Ge", "Si", "Ge", "Ge"], "positions_A": [[-0.006, 0.002, 0.961], [-0.001, 1.362, 2.88], [1.922, 2.713, 2.889], [1.921, 4.088, 0.986], [0.001, -0.003, 4.797], [0.0, 1.358, 6.716], [1.921, 2.715, 6.722], [1.921, 4.074, 4.805], [0.0, -0.002, 8.635], [-0.0, 1.353, 10.556], [1.921, 2.71, 10.559], [1.921, 4.071, 8.642], [-0.001, -0.007, 12.476], [0.001, 1.385, 14.368], [1.921, 2.719, 14.377], [1.921, 4.081, 12.469], [-0.004, 5.409, 0.994], [-0.002, 6.79, 2.891], [1.919, 8.143, 2.886], [1.92, 9.528, 0.991], [0.001, 5.43, 4.808], [0.0, 6.788, 6.726], [1.92, 8.144, 6.722], [1.92, 9.502, 4.804], [0.0, 5.429, 8.645], [0.0, 6.792, 10.561], [1.92, 8.148, 10.555], [1.921, 9.506, 8.637], [-0.001, 5.428, 12.475], [0.002, 6.779, 14.397], [1.92, 8.121, 14.371], [1.921, 9.504, 12.474], [3.845, -0.012, 1.003], [3.842, 1.362, 2.9], [5.76, 2.713, 2.885], [5.762, 4.064, 0.962], [3.84, -0.004, 4.81], [3.841, 1.358, 6.723], [5.761, 2.715, 6.717], [5.761, 4.076, 4.799], [3.841, -0.002, 8.638], [3.841, 1.353, 10.556], [5.761, 2.71, 10.553], [5.762, 4.072, 8.637], [3.842, -0.008, 12.473], [3.84, 1.384, 14.361], [5.761, 2.717, 14.37], [5.761, 4.078, 12.463], [3.846, 5.424, 0.953], [3.843, 6.79, 2.872], [5.763, 8.142, 2.893], [5.761, 9.516, 0.993], [3.84, 5.432, 4.796], [3.841, 6.788, 6.72], [5.762, 8.145, 6.724], [5.762, 9.505, 4.807], [3.841, 5.43, 8.642], [3.841, 6.792, 10.561], [5.762, 8.148, 10.557], [5.762, 9.506, 8.639], [3.842, 5.429, 12.478], [3.839, 6.779, 14.404], [5.762, 8.12, 14.38], [5.762, 9.501, 12.479], [7.687, 0.048, 16.338], [0.025, 1.363, 18.38], [1.922, 2.752, 18.364], [1.921, 4.061, 16.361], [7.68, 0.051, 20.432], [7.659, 1.37, 22.419], [1.894, 2.732, 22.416], [1.923, 4.032, 20.369], [0.006, 5.456, 16.335], [7.678, 6.742, 18.34], [1.918, 8.166, 18.368], [1.92, 9.473, 16.328], [-0.0, 5.443, 20.388], [0.006, 6.742, 22.436], [1.947, 8.138, 22.419], [1.918, 9.483, 20.405], [3.836, 0.044, 16.324], [3.815, 1.362, 18.357], [5.759, 2.759, 18.369], [5.761, 4.088, 16.33], [3.841, 0.033, 20.387], [3.865, 1.368, 22.41], [5.786, 2.725, 22.422], [5.761, 4.03, 20.432], [3.835, 5.459, 16.349], [3.845, 6.743, 18.362], [5.764, 8.17, 18.36], [5.762, 9.485, 16.331], [3.842, 5.458, 20.432], [3.836, 6.745, 22.441], [5.735, 8.132, 22.418], [5.763, 9.48, 20.396], [7.681, 0.054, 24.401], [0.024, 1.372, 26.444], [1.923, 2.755, 26.437], [1.922, 4.077, 24.447], [7.682, 0.054, 28.494], [7.658, 1.343, 30.504], [1.894, 2.725, 30.5], [1.923, 4.026, 28.447], [0.0, 5.435, 24.423], [7.676, 6.738, 26.412], [1.917, 8.159, 26.439], [1.918, 9.495, 24.42], [0.001, 5.445, 28.463], [0.004, 6.756, 30.501], [1.948, 8.164, 30.51], [1.918, 9.481, 28.475], [3.841, 0.036, 24.428], [3.816, 1.372, 26.444], [5.758, 2.763, 26.443], [5.761, 4.077, 24.393], [3.84, 0.037, 28.466], [3.866, 1.341, 30.513], [5.786, 2.72, 30.507], [5.761, 4.029, 28.511], [3.841, 5.452, 24.398], [3.847, 6.74, 26.413], [5.765, 8.164, 26.438], [5.763, 9.494, 24.423], [3.84, 5.461, 28.489], [3.838, 6.757, 30.492], [5.734, 8.16, 30.501], [5.763, 9.485, 28.465]]}, "run_times": ["r²SCAN+rVV10 relaxation of a strained layer in VASP, 2 runs (4 to 32 atoms): 40 to 1,924 s each on 16 vCPUs (AMD EPYC, Intel Xeon).", "r²SCAN and HSE06 levels of a strained layer in VASP, 2 runs (4 to 32 atoms): 31 to 1,935 s each on 16 vCPUs (AMD EPYC, Intel Xeon).", "r²SCAN levels of a strained layer, without and with spin–orbit coupling, in VASP, 2 runs (4 to 32 atoms): 21 to 516 s each on 16 vCPUs (AMD EPYC, Intel Xeon).", "r²SCAN relaxation of the superlattice in VASP (128 atoms): 787 s on 60 vCPUs (Intel Xeon)."]}